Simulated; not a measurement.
{"formula": "Mg3HgS4", "space_group": "Pmn2_1", "property": "lattice thermal conductivity", "of": {"temperature_K": 300}, "method": {"name": "the phonons' Boltzmann equation with three-phonon, four-phonon and isotope scattering, and wave-like tunnelling between branches, on forces from r²SCAN", "program": "The DFT code, phono3py 4.13 and FourPhonon 1.3, with our own scripts for the force constants", "known_error": "In our test of r²SCAN near 300 K on 44 crystals that are bonded in three dimensions, it lay typically 13% above single crystals' measured values and 50% above polycrystals', and one in ten was off by a factor of 2."}, "notes": ["Mg and Hg are ordered here on sites with like surroundings, over which a real sample may mix them at random. The conductivity is the ordered model's. Scattering by disorder is left out, so the disordered alloy's may be several times lower, above all where it mixes unlike masses.", "The conductivity is a mean over directions, for the perfect lattice as it is at 0 K, whether or not that survives to this temperature.", "The force constants were fitted to the forces in 86 randomly displaced supercells, with Born charges found by perturbation theory with r²SCAN.", "The strongest bonds set the cubic forces' share, which says little of a loosely held atom.", "The carriers' medians are weighted by the heat that each mode carries, and that of the free path needn't be the product of the other two. These medians follow whichever modes still carry the heat, so more scattering can raise them.", "Branches are counted from the lowest at each wavevector.", "The phonons' mesh has 441 wavevectors, and a listed mode's share of the heat is that of all its equivalent wavevectors together. The modes nearest Γ also stand for the longer waves that the mesh misses, so their shares, and those of the lowest frequencies, depend on the mesh. The four-phonon rates are sampled at random, so the lifetime and share of a mode that is scattered mostly that way can be far off.", "Tunnelling between branches is in the conductivity, and is left out of the shares of the heat and of the medians.", "The grains' walls are taken to scatter every phonon. The values by axis within one grain have the bulk crystal's tunnelling.", "Wavevectors q are in the reciprocal axes of the conventional cell.", "The values leave out spin–orbit coupling.", "The remaining notes are on the crystal's structure and ground state.", "The gap in r²SCAN is typically 20 to 30% too narrow, by our tests."], "structure": {"cell": {"a": 8.114, "b": 7.025, "c": 6.585}, "sites": [["Mg", "2a", 0, 0.1684, 0], ["Mg", "4b", 0.2501, 0.6662, 0.0005], ["Hg", "2a", 0, 0.8333, 0.4975], ["S", "2a", 0, 0.1791, 0.6277], ["S", "2a", 0, 0.8351, 0.1064], ["S", "4b", 0.2413, 0.3389, 0.1282]], "relaxed_in": "r²SCAN", "starting_structure": "a calculated one from the Alexandria database"}, "values": {"conductivity_W_per_m_K": 4.1, "conductivity_by_axis_W_per_m_K": {"a": 4.2, "b": 3.4, "c": 4.6}, "isotopically_pure_conductivity_W_per_m_K": 4.2, "conductivity_in_100_nm_grains_W_per_m_K": 2.4, "conductivity_by_axis_within_one_100_nm_grain_W_per_m_K": {"a": 2.6, "b": 1.8, "c": 2.8}, "frequency_below_which_heat_is_carried_in_100_nm_grains_cm-1": {"50%": 106, "90%": 194}, "percent_of_heat_by_the_lowest_three_branches_in_100_nm_grains": 27, "lattice_thermal_diffusivity_mm2_per_s": 2.6, "isochoric_heat_capacity_MJ_per_m3_K": 1.58, "heat_carriers": {"median_free_path_nm": 41, "median_speed_km_per_s": 2.0, "median_lifetime_ps": 25, "percent_of_heat_capacity_that_carries_half_the_heat": 0.76}, "frequency_below_which_heat_is_carried_cm-1": {"50%": 31, "90%": 159}, "percent_of_heat_by_frequency_cm-1": {"0 to 25": 38, "25 to 50": 18, "50 to 75": 0, "75 to 100": 10, "100 to 125": 13, "125 to 150": 9, "150 to 175": 5, "175 to 200": 2, "200 to 225": 1, "over 225": 5}, "percent_of_heat_by_branch": {"1": 24, "2": 23, "3": 7, "4": 1, "5": 1, "6": 0, "7 to 48": 44}, "modes_that_carry_the_most_heat": [{"branch": 1, "at": "q = (0, 1/7, 0)", "equivalent_wavevectors": 2, "frequency_cm-1": 15, "speed_km_per_s": 2.1, "lifetime_ps": 290, "percent_of_heat": 3.5}, {"branch": 2, "at": "q = (1/7, 0, 0)", "equivalent_wavevectors": 2, "frequency_cm-1": 13, "speed_km_per_s": 2.2, "lifetime_ps": 290, "percent_of_heat": 3.1}, {"branch": 1, "at": "q = (1/7, 0, 0)", "equivalent_wavevectors": 2, "frequency_cm-1": 13, "speed_km_per_s": 2.1, "lifetime_ps": 300, "percent_of_heat": 3.1}, {"branch": 2, "at": "q = (0, 1/7, 1/9)", "equivalent_wavevectors": 4, "frequency_cm-1": 21, "speed_km_per_s": 2.6, "lifetime_ps": 110, "percent_of_heat": 3.0}, {"branch": 2, "at": "q = (0, 0, 1/9)", "equivalent_wavevectors": 2, "frequency_cm-1": 11, "speed_km_per_s": 1.9, "lifetime_ps": 350, "percent_of_heat": 2.8}, {"branch": 2, "at": "q = (1/7, 0, 1/9)", "equivalent_wavevectors": 4, "frequency_cm-1": 21, "speed_km_per_s": 2.5, "lifetime_ps": 100, "percent_of_heat": 2.6}, {"branch": 1, "at": "q = (1/7, 0, 1/9)", "equivalent_wavevectors": 4, "frequency_cm-1": 17, "speed_km_per_s": 2.0, "lifetime_ps": 160, "percent_of_heat": 2.6}, {"branch": 1, "at": "q = (1/7, 1/7, 1/9)", "equivalent_wavevectors": 8, "frequency_cm-1": 22, "speed_km_per_s": 1.9, "lifetime_ps": 97, "percent_of_heat": 2.5}], "heat_capacity_weighted_anharmonic_linewidth_percent_of_frequency": 1.8, "cubic_forces_at_classical_thermal_displacements_percent_of_harmonic": 24, "four_phonon_percent_of_heat_carrying_phonons_scattering": 22, "tunnelling_percent_of_conductivity": 5}, "ground_state": {"method": "r²SCAN", "program": "dft", "energy_above_hull_meV_per_atom": 29, "magnetic_order": "none"}, "notes_on_the_results": {"notes": ["The conductivity would be 33% higher without four-phonon scattering, and unchanged in the relaxation-time approximation.", "Our own correction for the longest sound waves, which phono3py's mesh samples poorly, gives 15% of the conductivity.", "Tunnelling isn't calculated again for the mean values without four-phonon scattering, with one isotope of each element and in grains, but is held at 0.20 W/(m K).", "By the fitted force constants, the lowest optical mode at Γ is 37 cm⁻¹, moving the atoms mostly along a, with 87% of its kinetic energy on Hg; and the lowest mode of the waves that double the cell, at q = (0, 1/2, 0), is 32 cm⁻¹, moving the atoms mostly along a, with 82% of its kinetic energy on Hg and 13% on S. Under 40 cm⁻¹ the fit can be off by tens of cm⁻¹, and can hide a weak instability.", "A separate calculation of its harmonic spectrum, by frozen waves, found no imaginary mode at its own wavevectors."]}, "run_times": {"this_property": ["Drawing of randomly displaced supercells: 2 s on 4 vCPUs (AMD EPYC).", "r²SCAN single point, 90 runs: from 9 s (48 atoms, 6 k-points) to 43 s (80 atoms, 12 k-points) on 16 vCPUs, summing to 27 min.", "r²SCAN DFPT permittivity and Born charges with their ground state (16 atoms, 48 k-points, further k-points of its own for the field's response): 29 s on 16 vCPUs (AMD EPYC).", "phono3py and FourPhonon, phonon Boltzmann transport with three-phonon scattering and randomly sampled four-phonon processes, after a fit of force constants to given forces (16 atoms, 441 three-phonon q-points): 3.0 min on 16 vCPUs (Intel Xeon).", "Together these used 8.2 vCPU-hours."]}}